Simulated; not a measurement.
{"formula": "Ti2RuPdSb2", "space_group": "I-42d", "property": "electronic permittivity and Born charges", "method": {"name": "HSE06 perturbation theory, with the ions held, on the structure from r²SCAN", "program": "dft", "known_error": "In our tests of HSE06 on 19 crystals without moments, the electronic permittivity was typically 2% from the measured one, and at worst 35% too low."}, "notes": ["The indices and the reflectance, at normal incidence, hold well below the gap and above the vibrations, and the polarisability is by Clausius and Mossotti's relation. A single permittivity is a mean over directions, and the single index and the reflectance follow from the mean electronic permittivity. The principal indices are listed lowest first, and the birefringence is their spread.", "Tensors have x along a and y in the plane of a and b, and a Born tensor is that of the atom at its site's listed position, with a row for each direction of the field.", "The structure's stability wasn't tested in HSE06.", "The values leave out spin–orbit coupling."], "caution": "Some of these results are doubtful; see the notes after them.", "values": {"electronic_permittivity": 17.4, "refractive_index": 4.17, "principal_refractive_indices": [4.166, 4.166, 4.189], "birefringence": 0.023, "reflectance_below_the_gap": 0.376, "electronic_polarisability_Å3_per_formula_unit": 23.4, "electronic_permittivity_tensor": [[17.4, 0, 0], [0, 17.4, 0], [0, 0, 17.5]], "born_charges_e": [{"site": "Ti", "mean": 3.4, "tensor": [[3.25, 0, 0], [0, 3.5, 0.55], [0, 0.64, 3.45]]}, {"site": "Ru", "mean": -7.15, "tensor": [[-7.12, 0.13, 0], [-0.13, -7.12, 0], [0, 0, -7.2]]}, {"site": "Pd", "mean": -3.56, "tensor": [[-3.52, 0.05, 0], [-0.05, -3.52, 0], [0, 0, -3.63]]}, {"site": "Sb", "mean": 1.95, "tensor": [[2.0, 0, 0], [0, 1.9, -0.01], [0, 0.19, 1.96]]}]}, "structure": {"cell": {"a": 6.149, "c": 12.252}, "sites": [["Ti", "8d", 0.239, 0.25, 0.125], ["Ru", "4a", 0, 0, 0], ["Pd", "4b", 0, 0, 0.5], ["Sb", "8d", 0.7522, 0.25, 0.125]], "relaxed_in": "r²SCAN", "starting_structure": "a calculated one from the Open Quantum Materials Database"}, "ground_state": {"method": "r²SCAN", "program": "dft", "energy_above_hull_meV_per_atom": 0, "magnetic_order": "none"}, "notes_on_the_results": {"notes": ["Where the gap without exact exchange is narrow or closed, as it is here, HSE06's electronic permittivity can be far off.", "The remaining notes are on the crystal's structure and ground state.", "Without spin–orbit coupling, a narrow gap in r²SCAN of a compound of Sb, Te, Hg or Tl can be too wide as well as too narrow."]}, "run_times": {"this_property": ["HSE06 single point (12 atoms, 32 k-points): 22 s on 16 vCPUs (Intel Xeon).", "HSE06 DFPT permittivity and Born charges with their ground state (12 atoms, 32 k-points, further k-points of its own for the field's response): 4.2 min on 16 vCPUs (Intel Xeon).", "Together these used 74 vCPU-minutes."]}}